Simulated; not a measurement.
{"formula": "Ti2V3C4", "space_group": "C2/m", "property": "surface energy and work function", "of": {"face": "(1 0 1)", "termination": "V, with Ti2VC4 at 0.13 Å beneath it as cut"}, "method": {"name": "r²SCAN on a slab", "program": "dft", "known_error": "In our r²SCAN tests, work functions were 0.2 eV too low on average and up to 0.7 (37 faces of 16 crystals), and five elements' mean surface energies within 21% of measurement; compounds' are untested."}, "notes": ["The surface stress is rough: in our test on one face of a metal, it went from 0.8 to 1.9 N/m with the mesh and the thickness.", "The slab is bare and stoichiometric. A learned potential (PET-OMat) chose its cut and starting positions, from which r²SCAN relaxed it. A reconstruction may have been missed, and no other thickness was tried."], "structure": {"cell": {"a": 9.797, "b": 2.959, "c": 7.273, "beta": 118.83}, "sites": [["Ti", "4i", 0.3968, 0, 0.6092], ["V", "2a", 0, 0, 0], ["V", "4i", 0.2117, 0, 0.8185], ["C", "4i", 0.2018, 0, 0.2977], ["C", "4i", 0.3971, 0, 0.0988]], "relaxed_in": "r²SCAN", "starting_structure": "a calculated one from the Alexandria database", "slab": {"atoms": 45, "thickness_A": 10.6, "surface_cell": {"a": 2.96, "b": 14.75, "gamma": 90.0}}}, "values": {"surface_energy_J_per_m2": 2.13, "work_function_eV": 4.07, "tensile_surface_stress_averaged_over_directions_N_per_m": 3.6, "outer_atoms_move_out_from_slab_middle_A": {"V": -0.22}}, "ground_state": {"method": "r²SCAN", "program": "dft", "energy_above_hull_meV_per_atom": 43, "magnetic_order": "none"}, "notes_on_the_results": {"notes": ["The cut breaks 27.5 Ti–V (2.92 to 3.13 Å), 13.7 V–V (2.79 to 2.88 Å), 9.2 Ti–C (2.11 to 2.15 Å), 9.2 V–C (1.97 to 2.11 Å) and 4.6 Ti–Ti (2.93 Å) bonds per nm², for the two new faces together."]}, "run_times": {"this_property": ["The learned potential PET-OMat, first guess at the structure, which DFT may not use (9 atoms): 8 s on 4 vCPUs (AMD EPYC).", "The learned potential PET-OMat, screening and relaxations of candidate slabs, 3 runs (at most 112 atoms): from 29 s (1 face) to 2.4 min (18 faces) on 16 vCPUs, summing to 3.8 min.", "r²SCAN relaxation in a fixed cell (45 atoms, 36 k-points, cell with vacuum, 5 steps): 43 s on 16 vCPUs (AMD EPYC).", "r²SCAN relaxation in a fixed cell (18 atoms, 104 k-points, cell with vacuum, 6 steps): 66 s on 4 vCPUs (Intel Xeon Platinum 8488C).", "r²SCAN single point, 3 runs: from 17 s (18 atoms, 209 k-points, cell with vacuum) to 49 s (45 atoms, 81 k-points, cell with vacuum) on 16 vCPUs (AMD EPYC), summing to 91 s.", "r²SCAN single point (9 atoms, 2,356 k-points): 4 s on one H100 GPU.", "r²SCAN single point (9 atoms, 2,299 k-points): 55 s on 4 vCPUs (AMD EPYC).", "r²SCAN relaxation in a fixed cell (45 atoms, 39 k-points, cell with vacuum, 5 steps): 25 s on 16 vCPUs (AMD EPYC).", "r²SCAN single point (45 atoms, 76 k-points, cell with vacuum): 73 s on 16 vCPUs (Intel Xeon).", "Together these used 2.2 vCPU-hours and 4 s of an H100.", "These runs were for 3 cuts of its faces together."]}}